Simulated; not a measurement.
{"material": "amorphous Hf₁O₁.₇₁N₀.₁₉ on Si", "family": "amorphous insulators on silicon, germanium and other cubic channels", "design": {"channel": "Si", "host": "Hf", "guest": null, "share": 0.5, "nitrogen": 0.1}, "what": "one periodic stack of amorphous Hf₁O₁.₇₁N₀.₁₉ and Si(001), with two interfaces", "formula": "Hf38N8O80Si88", "method": "A stack is periodic, with two abrupt interfaces on Si(001), and has no native oxide, interlayer, hydrogen or fixed charge. The insulator has just enough extra anions to take the electrons of the faces' cut bonds. The insulator was melted and quenched between the faces by the learned potential PET-MAD, with every mass set to 25 u, under restraints that keep the channel whole, its back bonds free of anions, the anions apart and the film unpolarised. Then r²SCAN relaxed it for up to about eight steps at one k-point, with the channel's inner planes held, and lined up the two sides by the potentials at their atoms. The insulator's edges are medians over 6 cells of the glass alone, which PET-MAD quenched and r²SCAN relaxed. They are from PBE0 with 1/ε∞ of exact exchange, in one snapshot of PET-MAD's zero-point and 300 K vibrations. The channel's edges are HSE06's at r²SCAN's lattice, with the valence edge raised as spin–orbit coupling raises r²SCAN's. The code is our DFT code, but for the channel's lattice and spin–orbit shift and the glass's ε∞, which are VASP's.", "check_against_measurements": {"summary": "This method failed its check, against internal photoemission from one group on 12 channels and photoemission from seven groups on silicon. Between channels, a change in the insulator's conduction edge over the channel's valence edge was 0.68 eV off (root mean square), where 0.5 was allowed and predicting no change gives 0.70. A change of insulator was 0.69 eV off for electrons, against 0.64, and 0.87 for holes, against 0.92. Without silica, both were about twice as far off as predicting no change. Against internal photoemission, the conduction edges of insulators other than silica lay 0.5 eV too low on silicon, on average, and 0.5 eV too high on germanium. Barriers for holes were 0.7 eV too high on average, and Al₂O₃'s and HfO₂'s on silicon 0.9 to 2.3 eV too high. Nine of the alloy channels weren't compared, SiGe among them. The channel's gap, which the barrier for electrons subtracts, is unchecked, as are the density, the permittivity and the bonds.", "properties": {}}, "caveats": ["The potential feels no long-range field, and it sets where the ions near the interface end up, and so the interface's dipole. Melting eight pairs again in r²SCAN moved their mean barriers by up to 0.7 eV, and the standard errors leave that out.", "A stack has a gap if r²SCAN gives it over 0.3 eV at its one k-point. The others are averaged in, and the mean is unsound if they are the majority.", "By our own rule, a cell is partly crystallised if its cations' strongest Bragg peak is over half a perfect crystal's. Glassy ones have 0.15 to 0.4 of it, and some lie between.", "The hybrid's gaps of these glasses can miss those of real films by about 2 eV either way. Silica's is 9.9 eV against a measured 8.9 (Afanas'ev and Stesmans, 2000)."], "against_photoemission": "This very pair wasn't compared. In the check's HfO₂ on Si, the insulator's conduction edge over the channel's valence edge is 0.65 eV below the median of 3 series of measurements (whose values span 0.1 eV), and the barrier for holes is 1.12 eV above the median of 6 series of measurements (whose values span 0.6 eV). Nitrogen moves the valence edge, and this design may miss by another amount.", "this_stack": {"electron_barrier_ev": 1.278, "hole_barrier_ev": 2.902, "r2scan_gap_at_one_k_point_ev": 1.271}, "mean_of_all_stacks": {"electron_barrier_ev": 1.387, "hole_barrier_ev": 2.792, "percent_with_a_gap": 100.0}, "partly_crystallised": false, "strongest_bragg_peak_of_the_cations": 0.455, "mean_atom_of_the_channel_faces": {"bonds_to_insulator_anions": 2.0, "bonds_to_insulator_cations": 0.0, "bonds_along_the_face": 0.0, "share_with_under_four_bonds": 0.0}, "largest_force_left_ev_angstrom": 0.156, "quench_ps": 14.1, "structure_from_learned_potential": {"lattice_angstrom": [[10.88, 0.0, 0.0], [0.0, 10.88, 0.0], [0.0, 0.0, 29.4]], "sites_fractional": [["Si", 0.0031, 0.9997, 0.4523], ["Si", 0.2076, 0.2061, 0.46], ["Si", 0.0304, 0.5216, 0.4715], ["Si", 0.2366, 0.7269, 0.4588], ["Si", 0.5251, 0.0217, 0.4641], ["Si", 0.7327, 0.2288, 0.4578], ["Si", 0.5076, 0.4958, 0.4679], ["Si", 0.7962, 0.7965, 0.4679], ["Si", 0.1194, 0.3723, 0.42], ["Si", 0.3741, 0.1218, 0.4184], ["Si", 0.1253, 0.8638, 0.4121], ["Si", 0.3809, 0.6152, 0.4176], ["Si", 0.6207, 0.373, 0.4163], ["Si", 0.8704, 0.1223, 0.4108], ["Si", 0.6342, 0.8762, 0.4203], ["Si", 0.8825, 0.6293, 0.424], ["Si", 0.9981, 0.2539, 0.3697], ["Si", 0.252, 0.9969, 0.3701], ["Si", 0.9954, 0.7432, 0.3692], ["Si", 0.2494, 0.495, 0.3718], ["Si", 0.496, 0.2491, 0.3704], ["Si", 0.7461, 0.9958, 0.3681], ["Si", 0.5024, 0.7499, 0.3729], ["Si", 0.7528, 0.5031, 0.3738], ["Si", 0.125, 0.125, 0.3238], ["Si", 0.375, 0.375, 0.3238], ["Si", 0.125, 0.625, 0.3238], ["Si", 0.375, 0.875, 0.3238], ["Si", 0.625, 0.125, 0.3238], ["Si", 0.875, 0.375, 0.3238], ["Si", 0.625, 0.625, 0.3238], ["Si", 0.875, 0.875, 0.3238], ["Si", 0.0, 0.0, 0.2775], ["Si", 0.25, 0.25, 0.2775], ["Si", 0.0, 0.5, 0.2775], ["Si", 0.25, 0.75, 0.2775], ["Si", 0.5, 0.0, 0.2775], ["Si", 0.75, 0.25, 0.2775], ["Si", 0.5, 0.5, 0.2775], ["Si", 0.75, 0.75, 0.2775], ["Si", 0.125, 0.375, 0.2313], ["Si", 0.375, 0.125, 0.2313], ["Si", 0.125, 0.875, 0.2313], ["Si", 0.375, 0.625, 0.2313], ["Si", 0.625, 0.375, 0.2313], ["Si", 0.875, 0.125, 0.2313], ["Si", 0.625, 0.875, 0.2313], ["Si", 0.875, 0.625, 0.2313], ["Si", 0.0, 0.25, 0.185], ["Si", 0.25, 0.0, 0.185], ["Si", 0.0, 0.75, 0.185], ["Si", 0.25, 0.5, 0.185], ["Si", 0.5, 0.25, 0.185], ["Si", 0.75, 0.0, 0.185], ["Si", 0.5, 0.75, 0.185], ["Si", 0.75, 0.5, 0.185], ["Si", 0.125, 0.125, 0.1388], ["Si", 0.375, 0.375, 0.1388], ["Si", 0.125, 0.625, 0.1388], ["Si", 0.375, 0.875, 0.1388], ["Si", 0.625, 0.125, 0.1388], ["Si", 0.875, 0.375, 0.1388], ["Si", 0.625, 0.625, 0.1388], ["Si", 0.875, 0.875, 0.1388], ["Si", 0.006, 0.9977, 0.0907], ["Si", 0.254, 0.2435, 0.0918], ["Si", 0.9999, 0.5062, 0.0915], ["Si", 0.2496, 0.7475, 0.0915], ["Si", 0.5023, 0.9995, 0.0904], ["Si", 0.7488, 0.2502, 0.0912], ["Si", 0.5042, 0.5008, 0.0911], ["Si", 0.7532, 0.7463, 0.0906], ["Si", 0.1301, 0.3772, 0.0496], ["Si", 0.3785, 0.1221, 0.0414], ["Si", 0.1341, 0.873, 0.0419], ["Si", 0.3804, 0.6289, 0.0453], ["Si", 0.6303, 0.3794, 0.0422], ["Si", 0.8775, 0.1241, 0.0464], ["Si", 0.6285, 0.8705, 0.0449], ["Si", 0.8836, 0.6327, 0.0398], ["Si", 0.9831, 0.2776, 0.0051], ["Si", 0.2788, 0.9722, 0.9936], ["Si", 0.9882, 0.7824, 0.9897], ["Si", 0.2775, 0.4762, 0.0038], ["Si", 0.4856, 0.2716, 0.9965], ["Si", 0.7726, 0.9793, 0.0005], ["Si", 0.4864, 0.7679, 0.9962], ["Si", 0.7792, 0.4856, 0.9951], ["O", 0.7973, 0.5424, 0.8466], ["O", 0.9953, 0.4865, 0.5247], ["O", 0.2805, 0.6953, 0.6817], ["O", 0.7563, 0.427, 0.7527], ["Hf", 0.844, 0.3541, 0.5584], ["Hf", 0.1235, 0.3057, 0.6592], ["O", 0.26, 0.9994, 0.5758], ["O", 0.3339, 0.9596, 0.8689], ["Hf", 0.6184, 0.5216, 0.7103], ["O", 0.4854, 0.8999, 0.6957], ["N", 0.1093, 0.0914, 0.4789], ["Hf", 0.6606, 0.6418, 0.5579], ["O", 0.3875, 0.895, 0.7836], ["Hf", 0.7342, 0.8958, 0.8355], ["O", 0.759, 0.768, 0.5209], ["O", 0.4843, 0.9575, 0.604], ["Hf", 0.8901, 0.9045, 0.5639], ["Hf", 0.3639, 0.847, 0.5592], ["Hf", 0.5704, 0.3069, 0.6325], ["Hf", 0.1429, 0.332, 0.8061], ["O", 0.2179, 0.3977, 0.7476], ["N", 0.5399, 0.7036, 0.9465], ["O", 0.4836, 0.1324, 0.7577], ["N", 0.1892, 0.0071, 0.9473], ["N", 0.5378, 0.1462, 0.6663], ["O", 0.2415, 0.5062, 0.5743], ["O", 0.7531, 0.5313, 0.9425], ["O", 0.0459, 0.2365, 0.9579], ["Hf", 0.9419, 0.1136, 0.8321], ["Hf", 0.5904, 0.0889, 0.5612], ["O", 0.9712, 0.3593, 0.6106], ["O", 0.6304, 0.1302, 0.4853], ["O", 0.77, 0.1505, 0.7242], ["O", 0.7966, 0.0443, 0.8679], ["O", 0.9788, 0.6343, 0.6313], ["N", 0.4476, 0.2075, 0.5838], ["O", 0.2417, 0.2525, 0.5125], ["Hf", 0.1869, 0.5746, 0.8955], ["O", 0.0322, 0.198, 0.7758], ["O", 0.8529, 0.737, 0.8064], ["N", 0.7714, 0.505, 0.5819], ["O", 0.7134, 0.8966, 0.6808], ["O", 0.7383, 0.7523, 0.6121], ["O", 0.2199, 0.523, 0.9556], ["Hf", 0.5724, 0.8157, 0.6414], ["O", 0.3801, 0.3762, 0.9874], ["Hf", 0.6558, 0.1445, 0.9063], ["Hf", 0.0178, 0.8233, 0.7787], ["Hf", 0.632, 0.6124, 0.9002], ["O", 0.1564, 0.9034, 0.7451], ["O", 0.0326, 0.7528, 0.9341], ["O", 0.2858, 0.73, 0.8913], ["O", 0.9674, 0.8973, 0.6301], ["O", 0.4585, 0.4472, 0.6065], ["Hf", 0.37, 0.0982, 0.6363], ["O", 0.9751, 0.0635, 0.5596], ["O", 0.3062, 0.8021, 0.4982], ["O", 0.9806, 0.4413, 0.7972], ["O", 0.0341, 0.6463, 0.7499], ["Hf", 0.1544, 0.1678, 0.9137], ["O", 0.6017, 0.5799, 0.4972], ["O", 0.6979, 0.2459, 0.5822], ["O", 0.7056, 0.0399, 0.9575], ["O", 0.8831, 0.3792, 0.9883], ["Hf", 0.9183, 0.6857, 0.8763], ["O", 0.4908, 0.3928, 0.6987], ["O", 0.0058, 0.7663, 0.5468], ["Hf", 0.8803, 0.3823, 0.8668], ["Hf", 0.3529, 0.6003, 0.6232], ["Hf", 0.4517, 0.8333, 0.9033], ["Hf", 0.4142, 0.3307, 0.8558], ["O", 0.773, 0.283, 0.9036], ["O", 0.0413, 0.1454, 0.6779], ["O", 0.531, 0.1909, 0.8529], ["O", 0.6298, 0.9637, 0.7861], ["O", 0.3011, 0.2297, 0.8068], ["O", 0.4283, 0.4112, 0.5023], ["O", 0.5752, 0.9595, 0.8735], ["Hf", 0.3878, 0.284, 0.7403], ["O", 0.2562, 0.9619, 0.6695], ["O", 0.8148, 0.2998, 0.4949], ["O", 0.945, 0.8661, 0.7162], ["O", 0.8301, 0.2593, 0.816], ["O", 0.5333, 0.6469, 0.6702], ["O", 0.5075, 0.4916, 0.8705], ["Hf", 0.3295, 0.843, 0.7241], ["O", 0.8067, 0.6177, 0.7019], ["O", 0.238, 0.7304, 0.59], ["O", 0.9031, 0.9585, 0.7994], ["O", 0.2076, 0.4796, 0.6629], ["Hf", 0.3448, 0.3554, 0.5586], ["O", 0.7095, 0.4078, 0.6637], ["Hf", 0.8546, 0.7798, 0.6666], ["O", 0.5332, 0.7233, 0.8515], ["Hf", 0.0751, 0.9734, 0.6819], ["O", 0.1423, 0.6234, 0.4825], ["O", 0.8974, 0.9138, 0.4826], ["O", 0.3196, 0.6527, 0.7658], ["Hf", 0.1436, 0.1159, 0.5502], ["O", 0.2965, 0.2678, 0.9013], ["O", 0.0072, 0.5262, 0.8897], ["Hf", 0.4606, 0.5946, 0.8071], ["Hf", 0.1741, 0.8892, 0.8938], ["O", 0.2458, 0.4662, 0.8457], ["O", 0.0865, 0.0357, 0.8655], ["O", 0.288, 0.2247, 0.6839], ["Hf", 0.8743, 0.2804, 0.7466], ["O", 0.0664, 0.7704, 0.8462], ["O", 0.7266, 0.9809, 0.5739], ["O", 0.9713, 0.3886, 0.6982], ["O", 0.1969, 0.2426, 0.5995], ["Hf", 0.1931, 0.5709, 0.7232], ["Hf", 0.0831, 0.6253, 0.5724], ["Hf", 0.8728, 0.4853, 0.6482], ["O", 0.5357, 0.2311, 0.9469], ["Hf", 0.6217, 0.0432, 0.7172], ["O", 0.6032, 0.6172, 0.7685], ["Hf", 0.4636, 0.0277, 0.8177], ["Hf", 0.8594, 0.5671, 0.7745], ["N", 0.4886, 0.7127, 0.5843], ["O", 0.0406, 0.2698, 0.864], ["O", 0.879, 0.8839, 0.9811], ["O", 0.7593, 0.7656, 0.8888], ["O", 0.4852, 0.9765, 0.5155], ["O", 0.4499, 0.4117, 0.7899], ["N", 0.3919, 0.8786, 0.9707]]}, "structure_after_r2scan": {"lattice_angstrom": [[10.88, 0.0, 0.0], [0.0, 10.88, 0.0], [0.0, 0.0, 29.4]], "sites_fractional": [["Si", 0.0007, 0.0021, 0.4528], ["Si", 0.2048, 0.2084, 0.4611], ["Si", 0.0266, 0.5251, 0.4718], ["Si", 0.2328, 0.7284, 0.4591], ["Si", 0.5222, 0.0249, 0.4644], ["Si", 0.7306, 0.2307, 0.4581], ["Si", 0.5039, 0.4981, 0.4683], ["Si", 0.7934, 0.8009, 0.4684], ["Si", 0.1174, 0.3743, 0.4208], ["Si", 0.3716, 0.1246, 0.4192], ["Si", 0.1232, 0.8658, 0.4129], ["Si", 0.3781, 0.6171, 0.4183], ["Si", 0.6187, 0.3752, 0.4172], ["Si", 0.8687, 0.1245, 0.4115], ["Si", 0.632, 0.8791, 0.4208], ["Si", 0.8804, 0.6327, 0.4247], ["Si", 0.9978, 0.2546, 0.3698], ["Si", 0.2514, 0.9974, 0.3704], ["Si", 0.9956, 0.7443, 0.3692], ["Si", 0.2487, 0.4956, 0.3718], ["Si", 0.4958, 0.2498, 0.3705], ["Si", 0.7462, 0.9969, 0.3682], ["Si", 0.5015, 0.7499, 0.3729], ["Si", 0.7521, 0.5038, 0.3739], ["Si", 0.125, 0.125, 0.3238], ["Si", 0.375, 0.375, 0.3238], ["Si", 0.125, 0.625, 0.3238], ["Si", 0.375, 0.875, 0.3238], ["Si", 0.625, 0.125, 0.3238], ["Si", 0.875, 0.375, 0.3238], ["Si", 0.625, 0.625, 0.3238], ["Si", 0.875, 0.875, 0.3238], ["Si", 0.0, 0.0, 0.2775], ["Si", 0.25, 0.25, 0.2775], ["Si", 0.0, 0.5, 0.2775], ["Si", 0.25, 0.75, 0.2775], ["Si", 0.5, 0.0, 0.2775], ["Si", 0.75, 0.25, 0.2775], ["Si", 0.5, 0.5, 0.2775], ["Si", 0.75, 0.75, 0.2775], ["Si", 0.125, 0.375, 0.2313], ["Si", 0.375, 0.125, 0.2313], ["Si", 0.125, 0.875, 0.2313], ["Si", 0.375, 0.625, 0.2313], ["Si", 0.625, 0.375, 0.2313], ["Si", 0.875, 0.125, 0.2313], ["Si", 0.625, 0.875, 0.2313], ["Si", 0.875, 0.625, 0.2313], ["Si", 0.0, 0.25, 0.185], ["Si", 0.25, 0.0, 0.185], ["Si", 0.0, 0.75, 0.185], ["Si", 0.25, 0.5, 0.185], ["Si", 0.5, 0.25, 0.185], ["Si", 0.75, 0.0, 0.185], ["Si", 0.5, 0.75, 0.185], ["Si", 0.75, 0.5, 0.185], ["Si", 0.125, 0.125, 0.1388], ["Si", 0.375, 0.375, 0.1388], ["Si", 0.125, 0.625, 0.1388], ["Si", 0.375, 0.875, 0.1388], ["Si", 0.625, 0.125, 0.1388], ["Si", 0.875, 0.375, 0.1388], ["Si", 0.625, 0.625, 0.1388], ["Si", 0.875, 0.875, 0.1388], ["Si", 0.0045, 0.9981, 0.0912], ["Si", 0.2531, 0.2441, 0.0926], ["Si", 0.9988, 0.5066, 0.0922], ["Si", 0.2481, 0.7484, 0.0922], ["Si", 0.5004, 0.0003, 0.0909], ["Si", 0.748, 0.251, 0.092], ["Si", 0.5028, 0.5012, 0.0917], ["Si", 0.7521, 0.7477, 0.0915], ["Si", 0.1276, 0.3768, 0.051], ["Si", 0.3749, 0.1222, 0.042], ["Si", 0.1317, 0.8731, 0.0426], ["Si", 0.3775, 0.6292, 0.0462], ["Si", 0.6285, 0.3798, 0.0434], ["Si", 0.8752, 0.1244, 0.0472], ["Si", 0.6262, 0.871, 0.0459], ["Si", 0.8812, 0.6331, 0.0411], ["Si", 0.9798, 0.2785, 0.0072], ["Si", 0.2746, 0.9731, 0.9945], ["Si", 0.9837, 0.7824, 0.992], ["Si", 0.2735, 0.4762, 0.0058], ["Si", 0.4824, 0.2725, 0.9994], ["Si", 0.7691, 0.9806, 0.002], ["Si", 0.4839, 0.7683, 0.9981], ["Si", 0.7762, 0.4863, 0.9972], ["O", 0.7865, 0.5441, 0.8486], ["O", 0.9881, 0.4916, 0.525], ["O", 0.2737, 0.6987, 0.6823], ["O", 0.7471, 0.4293, 0.7532], ["Hf", 0.8361, 0.358, 0.5595], ["Hf", 0.1138, 0.3094, 0.6599], ["O", 0.2492, 0.0029, 0.5764], ["O", 0.3261, 0.9592, 0.8704], ["Hf", 0.6105, 0.5277, 0.7104], ["O", 0.4738, 0.9077, 0.6959], ["N", 0.1058, 0.094, 0.4801], ["Hf", 0.6529, 0.6481, 0.5582], ["O", 0.3763, 0.901, 0.7839], ["Hf", 0.7255, 0.8975, 0.8362], ["O", 0.7537, 0.7741, 0.5217], ["O", 0.4749, 0.9646, 0.6049], ["Hf", 0.8815, 0.9129, 0.5637], ["Hf", 0.3557, 0.8535, 0.5591], ["Hf", 0.5629, 0.3119, 0.6336], ["Hf", 0.1328, 0.3364, 0.8075], ["O", 0.2098, 0.4045, 0.7501], ["N", 0.5333, 0.7039, 0.9479], ["O", 0.475, 0.1382, 0.7602], ["N", 0.1827, 0.0055, 0.9484], ["N", 0.5255, 0.1544, 0.6689], ["O", 0.233, 0.5093, 0.5759], ["O", 0.7457, 0.5336, 0.9449], ["O", 0.0434, 0.2351, 0.9604], ["Hf", 0.9331, 0.1152, 0.8329], ["Hf", 0.5826, 0.0947, 0.5614], ["O", 0.9623, 0.3623, 0.6116], ["O", 0.6269, 0.133, 0.4859], ["O", 0.7589, 0.1533, 0.7262], ["O", 0.7873, 0.0468, 0.8685], ["O", 0.9721, 0.639, 0.6316], ["N", 0.4408, 0.2127, 0.586], ["O", 0.2354, 0.2568, 0.5138], ["Hf", 0.1757, 0.5766, 0.8984], ["O", 0.0225, 0.2013, 0.7774], ["O", 0.842, 0.7392, 0.8071], ["N", 0.7637, 0.51, 0.5828], ["O", 0.7029, 0.901, 0.6823], ["O", 0.7286, 0.7572, 0.6127], ["O", 0.2125, 0.5224, 0.9578], ["Hf", 0.5635, 0.8228, 0.6419], ["O", 0.3773, 0.3776, 0.9898], ["Hf", 0.6475, 0.1439, 0.9077], ["Hf", 0.0074, 0.8244, 0.7792], ["Hf", 0.6241, 0.6119, 0.9017], ["O", 0.1459, 0.9052, 0.746], ["O", 0.0263, 0.7506, 0.9364], ["O", 0.2763, 0.7319, 0.8946], ["O", 0.9559, 0.9039, 0.6309], ["O", 0.4495, 0.4518, 0.6084], ["Hf", 0.3601, 0.1041, 0.6377], ["O", 0.966, 0.0728, 0.5608], ["O", 0.3014, 0.8049, 0.4986], ["O", 0.9687, 0.4437, 0.799], ["O", 0.0262, 0.6474, 0.7518], ["Hf", 0.147, 0.168, 0.9146], ["O", 0.5955, 0.5846, 0.4983], ["O", 0.6904, 0.2501, 0.5838], ["O", 0.7017, 0.0401, 0.9588], ["O", 0.8807, 0.3806, 0.99], ["Hf", 0.9087, 0.6867, 0.8778], ["O", 0.4821, 0.3999, 0.701], ["O", 0.9989, 0.7748, 0.5488], ["Hf", 0.8702, 0.3832, 0.8676], ["Hf", 0.3445, 0.6062, 0.6234], ["Hf", 0.4432, 0.8349, 0.9051], ["Hf", 0.4042, 0.3328, 0.8573], ["O", 0.7648, 0.2828, 0.9048], ["O", 0.032, 0.1495, 0.6805], ["O", 0.5203, 0.1922, 0.8553], ["O", 0.6196, 0.9659, 0.7874], ["O", 0.29, 0.2342, 0.8085], ["O", 0.4254, 0.4154, 0.5042], ["O", 0.5673, 0.9604, 0.8751], ["Hf", 0.3796, 0.2892, 0.7416], ["O", 0.2445, 0.9683, 0.6708], ["O", 0.8098, 0.3003, 0.4965], ["O", 0.9346, 0.8686, 0.7172], ["O", 0.8198, 0.2612, 0.8168], ["O", 0.5254, 0.6551, 0.6718], ["O", 0.4974, 0.4934, 0.8721], ["Hf", 0.319, 0.8477, 0.7246], ["O", 0.7994, 0.6228, 0.7024], ["O", 0.231, 0.7353, 0.5901], ["O", 0.8937, 0.96, 0.8005], ["O", 0.199, 0.4806, 0.6649], ["Hf", 0.3384, 0.3605, 0.5593], ["O", 0.7012, 0.4145, 0.6646], ["Hf", 0.844, 0.7863, 0.6668], ["O", 0.5252, 0.7247, 0.8534], ["Hf", 0.0639, 0.9771, 0.6828], ["O", 0.138, 0.6271, 0.4844], ["O", 0.8936, 0.9186, 0.4836], ["O", 0.3145, 0.6554, 0.7662], ["Hf", 0.1353, 0.1217, 0.5511], ["O", 0.2895, 0.2679, 0.9036], ["O", 0.9967, 0.5269, 0.8916], ["Hf", 0.4547, 0.5973, 0.808], ["Hf", 0.1642, 0.8899, 0.8947], ["O", 0.2331, 0.4658, 0.8493], ["O", 0.0761, 0.0364, 0.8671], ["O", 0.2773, 0.2292, 0.6864], ["Hf", 0.8651, 0.2832, 0.7475], ["O", 0.0552, 0.7726, 0.8476], ["O", 0.7176, 0.9869, 0.5762], ["O", 0.9626, 0.393, 0.6994], ["O", 0.1916, 0.2437, 0.6015], ["Hf", 0.1851, 0.5748, 0.7241], ["Hf", 0.0753, 0.631, 0.5719], ["Hf", 0.8658, 0.4909, 0.649], ["O", 0.5315, 0.2297, 0.9499], ["Hf", 0.6099, 0.0486, 0.7185], ["O", 0.5994, 0.6174, 0.7704], ["Hf", 0.4556, 0.0302, 0.8192], ["Hf", 0.8474, 0.5695, 0.7753], ["N", 0.4804, 0.7193, 0.5857], ["O", 0.0311, 0.2706, 0.8658], ["O", 0.8758, 0.8847, 0.9833], ["O", 0.7512, 0.7677, 0.8901], ["O", 0.4795, 0.9809, 0.5158], ["O", 0.4392, 0.4154, 0.7919], ["N", 0.3921, 0.8818, 0.9736]]}, "definitions": "The barrier for holes is the channel's valence edge less the insulator's, and that for electrons is the insulator's conduction edge less the channel's. By our own rule, the glass's valence edge passes over one filled level for every 20 anions, which in oxides usually puts it 0.2 to 0.7 eV under the highest, and with nitrogen can put it further. Its conduction edge passes over up to as many empty levels that are spread over fewer than ten atoms.", "run_times": ["r²SCAN and HSE06 on the channel's crystal in our DFT code (8 atoms): 26 s on 16 vCPUs (Intel Xeon).", "melt, quench and vibrations of the glass with PET-MAD, 6 runs (99 atoms): 1,754 to 2,446 s each on 4 vCPUs (AMD EPYC).", "r²SCAN relaxation of the glass in our DFT code, 6 runs (99 atoms): 129 to 827 s each on 16 vCPUs (AMD EPYC, Intel Xeon).", "levels of the glass in our DFT code, once with HSE06 and twice with dielectric-dependent PBE0, 6 runs (99 atoms): 423 to 873 s each on 16 vCPUs (AMD EPYC, Intel Xeon).", "melt and quench of the insulator on the channel with PET-MAD, 10 runs (214 atoms): 579 to 1,509 s each on 16 vCPUs (AMD EPYC, Intel Xeon).", "r²SCAN relaxation of the stack in our DFT code, 10 runs (214 atoms): 140 to 484 s each on 16 vCPUs (AMD EPYC, Intel Xeon)."]}